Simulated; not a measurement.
{"formula": "KAs4O6Cl", "space_group": "P6/mmm", "property": "band gap under pressure", "method": {"name": "r²SCAN+rVV10, from cells of slightly less and more volume with the shape and atoms relaxed, at 0 K", "program": "dft", "known_error": "In our tests of r²SCAN on nine mostly stiff crystals without moments, the gap's dE/d ln V was on average 1.0 eV from the measured one and its dE/dP 7 meV per GPa, though a soft crystal's error per GPa can be many times that."}, "notes": ["Its molecules, chains or layers are only weakly bound to one another, so the modulus, and any slope per GPa, is rough.", "The remaining notes are on the crystal's structure and ground state.", "The gap in r²SCAN+rVV10 is typically 20 to 30% too narrow, by our tests."], "caution": "Some of these results are doubtful; see the notes after them.", "structure": {"cell": {"a": 5.237, "c": 8.738}, "sites": [["K", "1a", 0, 0, 0], ["As", "4h", "1/3", "2/3", 0.2933], ["O", "6i", 0.5, 0, 0.1814], ["Cl", "1b", 0, 0, 0.5]], "relaxed_in": "r²SCAN+rVV10", "starting_structure": "a measured one from the Crystallography Open Database"}, "values": {"gap_slope_with_pressure_meV_per_GPa": null, "gap_slope_with_log_volume_eV": null, "least_direct_gap_slope_with_log_volume_eV": null, "hydrostatic_bulk_modulus_GPa": 36.5}, "ground_state": {"method": "r²SCAN+rVV10", "program": "dft", "energy_above_hull_meV_per_atom": 0, "band_gap_eV": 3.92, "magnetic_order": "none"}, "notes_on_the_results": {"notes": ["With 2% less and more volume (steps of 0.02 in ln V), and the shape and atoms relaxed, the pressure changes by +0.78 and −0.68 GPa, which is a bulk modulus of 36.5 GPa. Each 1% of volume changes a by 0.12% and c by 0.75%.", "The r²SCAN+rVV10 gap changes by −85 meV when squeezed and by +16 meV when stretched. Those make no single slope. The squeezed side alone gives a dE/d ln V of 4.26 eV and the stretched side 0.80, and neither counts as a result.", "The least direct gap changes by −101 meV when squeezed and by −17 meV when stretched. Those make no single slope. The squeezed side alone gives a dE/d ln V of 5.07 eV and the stretched side −0.87, and neither counts as a result."]}, "run_times": {"this_property": ["r²SCAN+rVV10 relaxation in a fixed cell, 5 runs (12 atoms, 245 k-points): from 6 s (1 step) to 12 s (4 steps) on 16 vCPUs (AMD EPYC), summing to 46 s.", "r²SCAN+rVV10 single point with band energies, 3 runs (12 atoms, 75 k-points, bands at 23 k-points): 8 to 10 s each on 4 vCPUs (AMD EPYC), summing to 26 s.", "Together these used 14 vCPU-minutes."]}}